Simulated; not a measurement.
{"series": "A free film of polar orthorhombic (Pca2₁) ZrO2 with (001) faces, 6 layers of cations thick, at its crystal's own lattice, with n × (H2O taken up) on each face of the cell", "what_changes": "the number n", "about": "These values are gathered from the members' own records, and the series may have further members that aren't given here. A pair of members is compared in the methods that have both. The methods disagree on it if two put it in opposite orders, each by more than any stated margin, and it's otherwise too close to tell if one is within that margin. Signs are counted likewise. A percentage is null where the mean size is within the margin. Agreement between methods doesn't show that they're right.", "quantities": [{"quantity": "the film's energy over the compound's usual crystal, against free H2O at 0 K, in meV per cation", "methods_and_checks": ["Single points, in VASP unless another code is named, on r²SCAN+rVV10 structures that the learned potential PET-MAD searched, at 0 K with static nuclei. One-shot HSE06 is HSE06's energy and levels on r²SCAN+rVV10's orbitals, without self-consistency. r²SCAN+rVV10's adsorption energies of water, with no vibrations, against 10 heats measured on oxides' powders: 39% off on average (our mark is 25%), and 10 are too large in size; the changes between them are 59% off (mark 50%), and 26 of 33 go the right way. This missed our marks. r²SCAN+rVV10's adsorption energies of water and ammonia, with no vibrations, against 6 from thermal desorption off single faces of TiO2 and MgO: 24% off on average (our mark is 25%), and 5 are too large in size; the changes between them are 40% off (mark 50%), and 6 of 6 go the right way. This met our marks. r²SCAN+rVV10's surface energies with water, against 7 measured on powders: 62% off on average (our mark is 25%), and 0 are too large in size; the changes between them are 92% off (mark 50%), and 13 of 17 go the right way. This missed our marks. A search with twice the effort, from another seed, found a lower form, by over 0.02 J/m², in 3 of 34 films with an ending or moved ions that keep their phase. The largest gain was 0.09 J/m², or 8% of their mean surface energy. The records give the forms so found, but a film with no such start may have missed as much."], "members": [{"member": "n = 1", "note": "It has left its phase, as it was cut.", "r²SCAN+rVV10": 212.0, "r²SCAN": 174.0, "PBEsol": 160.3, "LDA": 150.8, "one-shot HSE06": 170.5, "HSE06": 169.6}, {"member": "n = 2", "note": "It has left its phase, as it was cut.", "r²SCAN+rVV10": -2.8, "r²SCAN": -6.5, "PBEsol": -19.1, "LDA": -125.8, "one-shot HSE06": 18.3, "HSE06": 17.0}, {"member": "n = 3", "note": "It has left its phase, as it was cut. Some of its molecules are on no cation, and its levels depend on how those are turned, so they aren't compared.", "r²SCAN+rVV10": -110.4, "r²SCAN": -97.3, "PBEsol": -119.7, "LDA": -269.6, "one-shot HSE06": -55.2, "HSE06": -57.4}, {"member": "n = 4", "note": "It has left its phase, as it was cut. Some of its molecules are on no cation, and its levels depend on how those are turned, so they aren't compared.", "r²SCAN+rVV10": -256.0, "r²SCAN": -223.2, "PBEsol": -258.7, "LDA": -464.7, "one-shot HSE06": -159.7, "HSE06": -163.5}], "agreement": {"margin": 3.0, "all methods": {"on_each_member's_sign": {"agree": 3, "disagree": 1}, "on_each_pair's_order": {"agree": 6, "disagree": 0}}, "r²SCAN against r²SCAN+rVV10": {"on_each_member's_sign": {"agree": 3, "disagree": 0, "too_close_to_tell": 1}, "on_each_pair's_order": {"agree": 6, "disagree": 0}, "mean_difference": 1.05, "mean_absolute_difference_as_percent_of_the_mean_size": 15.1, "mean_absolute_difference_in_changes_between_members_as_percent_of_their_mean_size": 15.2}, "PBEsol against r²SCAN+rVV10": {"on_each_member's_sign": {"agree": 3, "disagree": 0, "too_close_to_tell": 1}, "on_each_pair's_order": {"agree": 6, "disagree": 0}, "mean_difference": -20.0, "mean_absolute_difference_as_percent_of_the_mean_size": 13.8, "mean_absolute_difference_in_changes_between_members_as_percent_of_their_mean_size": 10.2}, "LDA against r²SCAN+rVV10": {"on_each_member's_sign": {"agree": 3, "disagree": 0, "too_close_to_tell": 1}, "on_each_pair's_order": {"agree": 6, "disagree": 0}, "mean_difference": -138.0, "mean_absolute_difference_as_percent_of_the_mean_size": 95.0, "mean_absolute_difference_in_changes_between_members_as_percent_of_their_mean_size": 31.7}, "one-shot HSE06 against r²SCAN+rVV10": {"on_each_member's_sign": {"agree": 3, "disagree": 0, "too_close_to_tell": 1}, "on_each_pair's_order": {"agree": 6, "disagree": 0}, "mean_difference": 32.8, "mean_absolute_difference_as_percent_of_the_mean_size": 36.8, "mean_absolute_difference_in_changes_between_members_as_percent_of_their_mean_size": 29.6}, "HSE06 against r²SCAN+rVV10": {"on_each_member's_sign": {"agree": 3, "disagree": 0, "too_close_to_tell": 1}, "on_each_pair's_order": {"agree": 6, "disagree": 0}, "mean_difference": 30.7, "mean_absolute_difference_as_percent_of_the_mean_size": 35.7, "mean_absolute_difference_in_changes_between_members_as_percent_of_their_mean_size": 29.0}}}, {"quantity": "the film's gap, in eV", "methods_and_checks": ["Single points, in VASP unless another code is named, on r²SCAN+rVV10 structures that the learned potential PET-MAD searched, at 0 K with static nuclei. One-shot HSE06 is HSE06's energy and levels on r²SCAN+rVV10's orbitals, without self-consistency. The crystals' ionisation energies in HSE06, one-shot or self-consistent, against 9 from photoemission on oxides and GaN: 7% off on average (our mark is 10%), and 3 are too large in size; the changes between them are 71% off (mark 50%), and 24 of 27 go the right way. This missed our marks. A search with twice the effort, from another seed, found a lower form, by over 0.02 J/m², in 3 of 34 films with an ending or moved ions that keep their phase. The largest gain was 0.09 J/m², or 8% of their mean surface energy. The records give the forms so found, but a film with no such start may have missed as much. With hydrogen on the faces, the levels depend on which of several nearly tied arrangements is lowest. In 33 of our first 94 watered films with several forms, those within 0.1 eV of each other differed by over 0.5 eV in the vacuum's step, and by up to 1.9 eV, or 30% of an ionisation energy. One-shot gaps are wider than self-consistent ones by 10% in TiO2, 32% in CeO2, and within 5% of them in our other compounds that had both."], "members": [{"member": "n = 1", "note": "It has left its phase, as it was cut.", "r²SCAN+rVV10": 4.32, "one-shot HSE06": 5.55, "HSE06": 5.45}, {"member": "n = 2", "note": "It has left its phase, as it was cut.", "r²SCAN+rVV10": 4.54, "one-shot HSE06": 5.48, "HSE06": 5.27}, {"member": "n = 3", "note": "It has left its phase, as it was cut. Some of its molecules are on no cation, and its levels depend on how those are turned, so they aren't compared."}, {"member": "n = 4", "note": "It has left its phase, as it was cut. Some of its molecules are on no cation, and its levels depend on how those are turned, so they aren't compared."}], "agreement": {"margin": 0.05, "all methods": {"on_each_member's_sign": {"agree": 2, "disagree": 0}, "on_each_pair's_order": {"agree": 0, "disagree": 1}}, "one-shot HSE06 against r²SCAN+rVV10": {"on_each_member's_sign": {"agree": 2, "disagree": 0}, "on_each_pair's_order": {"agree": 0, "disagree": 1}, "mean_difference": 1.08, "mean_absolute_difference_as_percent_of_the_mean_size": 24.5, "mean_absolute_difference_in_changes_between_members_as_percent_of_their_mean_size": 131.8}, "HSE06 against r²SCAN+rVV10": {"on_each_member's_sign": {"agree": 2, "disagree": 0}, "on_each_pair's_order": {"agree": 0, "disagree": 1}, "mean_difference": 0.93, "mean_absolute_difference_as_percent_of_the_mean_size": 21.0, "mean_absolute_difference_in_changes_between_members_as_percent_of_their_mean_size": 181.8}}}, {"quantity": "the vacuum's level beside the polarisation's negative face, over that beside its positive one, in eV", "methods_and_checks": ["Single points, in VASP unless another code is named, on r²SCAN+rVV10 structures that the learned potential PET-MAD searched, at 0 K with static nuclei. One-shot HSE06 is HSE06's energy and levels on r²SCAN+rVV10's orbitals, without self-consistency. It hasn't been checked against measurements. A search with twice the effort, from another seed, found a lower form, by over 0.02 J/m², in 3 of 34 films with an ending or moved ions that keep their phase. The largest gain was 0.09 J/m², or 8% of their mean surface energy. The records give the forms so found, but a film with no such start may have missed as much. With hydrogen on the faces, the levels depend on which of several nearly tied arrangements is lowest. In 33 of our first 94 watered films with several forms, those within 0.1 eV of each other differed by over 0.5 eV in the vacuum's step, and by up to 1.9 eV, or 30% of an ionisation energy."], "members": [{"member": "n = 1", "note": "It has left its phase, as it was cut.", "r²SCAN+rVV10": 0.42, "r²SCAN": 0.42, "PBEsol": 0.42, "LDA": 0.43}, {"member": "n = 2", "note": "It has left its phase, as it was cut.", "r²SCAN+rVV10": 0.34, "r²SCAN": 0.34, "PBEsol": 0.34, "LDA": 0.35}], "agreement": {"margin": 0.05, "all methods": {"on_each_member's_sign": {"agree": 2, "disagree": 0}, "on_each_pair's_order": {"agree": 1, "disagree": 0}}, "r²SCAN against r²SCAN+rVV10": {"on_each_member's_sign": {"agree": 2, "disagree": 0}, "on_each_pair's_order": {"agree": 1, "disagree": 0}, "mean_difference": 0.0, "mean_absolute_difference_as_percent_of_the_mean_size": 0.0, "mean_absolute_difference_in_changes_between_members_as_percent_of_their_mean_size": 0.0}, "PBEsol against r²SCAN+rVV10": {"on_each_member's_sign": {"agree": 2, "disagree": 0}, "on_each_pair's_order": {"agree": 1, "disagree": 0}, "mean_difference": 0.0, "mean_absolute_difference_as_percent_of_the_mean_size": 0.0, "mean_absolute_difference_in_changes_between_members_as_percent_of_their_mean_size": 0.0}, "LDA against r²SCAN+rVV10": {"on_each_member's_sign": {"agree": 2, "disagree": 0}, "on_each_pair's_order": {"agree": 1, "disagree": 0}, "mean_difference": 0.01, "mean_absolute_difference_as_percent_of_the_mean_size": 2.6, "mean_absolute_difference_in_changes_between_members_as_percent_of_their_mean_size": 0.0}}}]}